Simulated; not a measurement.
{"formula": "Y2Ni4RhGe3", "space_group": "P-4m2", "property": "optical response and colour of a metal", "method": {"name": "r²SCAN", "program": "dft", "known_error": "In our tests on 21 metals, its reflectance near 633 nm missed the measured one by 4 percentage points in the median, but by 19 to 28 in copper, TiN and AuAl₂, and in an earlier test by 38 in VN."}, "notes": ["The spectrum is that of independent particles, without local fields or spin–orbit coupling. The free electrons' damping isn't calculated, but taken as 0.1 eV. The transitions between bands are smeared by 0.1 eV, and their lifetimes, which would smooth peaks and dips, are left out.", "A reflectance is a flat surface's at normal incidence, and the colour is that of its mirror reflection in daylight. They and ε are means over polarisations. The film is free-standing and has that mean ε, and the sunlight is AM1.5G. The sphere is far smaller than the wavelength, and a value for a range is a mean over photon energy.", "The lowest plasmon is taken as the first energy at which ε₁ rises through zero with an ε₂ under 2, or under 5 if that zero is sharp. The strongest peak of energy loss can lie far higher. Over 8 eV ε₁ often grazes zero, so the plasmon can be many eV wide, and another zero could have counted. Its energy hasn't been tested against measurement."], "values": {"unscreened_plasma_energy_of_free_electrons_eV": 4.11, "least_unscreened_plasma_energy_over_polarisations_eV": 2.57, "polarisation_of_plasmon_and_onset": "across c", "lowest_plasmon_eV": 15.97, "interband_onset_eV": null, "reflectance_percent": {"450 nm": 48, "550 nm": 54, "633 nm": 57, "650 nm": 57}, "permittivity_at_633_nm": {"ε1": -4.8, "ε2": 18}, "interband_ε2": {"0.5 eV": 74, "0.75 eV": 38, "1 eV": 33, "1.25 eV": 23, "1.5 eV": 20, "2 eV": 17, "3 eV": 8.9, "5 eV": 7.3}, "plasmonic_quality_−ε1/ε2_at_633_nm": 0.27, "colour_CIELAB": {"L*": 79, "a*": 1, "b*": 7, "C*": 7}, "sunlight_absorbed_by_an_opaque_piece_percent": 40, "daylight_through_a_10_nm_film_percent": 30, "width_of_hyperbolic_range_eV": 0.0, "absorption_of_a_small_sphere_in_water_um2_per_um3": {"400 to 700 nm": 21, "700 to 1350 nm": 6.0}, "mean_interband_ε2_from_800_to_2500_nm": 34}, "structure": {"cell": {"a": 3.96, "c": 10.017}, "sites": [["Y", "2g", 0, 0.5, 0.2506], ["Ni", "1a", 0, 0, 0], ["Ni", "1b", 0.5, 0.5, 0], ["Ni", "2g", 0, 0.5, 0.6412], ["Rh", "1c", 0.5, 0.5, 0.5], ["Ge", "1d", 0, 0, 0.5], ["Ge", "2g", 0, 0.5, 0.8721]], "relaxed_in": "r²SCAN", "starting_structure": "a calculated one from the Alexandria database"}, "ground_state": {"method": "r²SCAN", "program": "dft", "energy_above_hull_meV_per_atom": 70, "magnetic_order": "none"}, "notes_on_the_results": {"notes": ["The free electrons' plasma energy is 4.11 eV (4.7 across c and 2.6 along c). The plasmon is given for light polarised across c, where the crystal conducts best. That polarisation's ε₁ first rises through zero at 4.03 eV, but with an ε₂ of 7.6 that is too damped to count as a plasmon. The lowest zero that is sharp, or has little loss, is the plasmon at 15.97 eV.", "For light polarised across c, the ε₂ of the transitions between bands is already over 1 at 0.3 eV, the lowest energy that is looked at, so no onset is given. A clear window, in which it stays under 1 just above the plasmon, is looked for only where the plasmon lies under 5 eV.", "At 633 nm, depending on the polarisation, it reflects 54% across c and 63% along c, a contrast of 9 points.", "The absorption of a small sphere of it in water has no strong, clear peak between 0.5 and 5 eV, but rises to 59 μm² per μm³ by 5 eV. The sphere's plasmon needs ε₁ near −3.5 and a small ε₂.", "From 2.93 eV to 4.02 eV, ε₁ is negative for one polarisation and positive for another, and that is the widest of several such stretches. But to count as hyperbolic it has to be larger in size than ε₂ in both, and no such range is 0.05 eV wide. Within that stretch it comes nearest at 3.03 eV, where ε is −0.99 + 9.2i across c and 0.85 + 8.4i along c."]}, "run_times": {"this_property": ["r²SCAN single point with independent-particle optics (10 atoms, 384 k-points, 192-point k-mesh for the optics, 164 bands, k·p interpolation between the k-points): 94 s on 4 vCPUs (AMD EPYC)."]}}